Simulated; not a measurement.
{"formula": "GaOF", "space_group": "Fddd", "property": "Bader charges", "method": {"name": "r²SCAN, with Bader's analysis of the density", "program": "our DFT code", "known_error": "In our tests on over 100 crystals, our DFT code's and VASP's mean charges of an element differed by 0.01 e in the median, and by about 0.3 e at most, in perchlorates, where our DFT code's match a calculation with all the electrons."}, "notes": ["A Bader charge is not an oxidation state: in a salt it's usually smaller, and in an alloy it also counts how the atoms share the space.", "Our own script averages the atoms' charges, and gives any maximum of the density on a bond between two like atoms of a non-metal or metalloid to those atoms.", "The remaining notes are on the crystal's structure and ground state.", "The gap in r²SCAN is typically 20 to 30% too narrow, by our tests."], "caution": "The crystal's structure or ground state is in some doubt; see the notes after the results.", "structure": {"origin_choice": 2, "cell": {"a": 6.645, "b": 7.547, "c": 9.348}, "sites": [["Ga", "16f", 0.125, 0.4234, 0.125], ["O", "16g", 0.125, 0.125, 0.4869], ["F", "16c", 0, 0, 0]], "relaxed_in": "r²SCAN", "starting_structure": "a calculated one from the Open Quantum Materials Database"}, "values": {"mean_charges_e": {"Ga": 2.08, "O": -1.29, "F": -0.79}, "mean_basin_volumes_Å3": {"Ga": 7.1, "O": 11.0, "F": 11.2}}, "ground_state": {"method": "r²SCAN", "program": "our DFT code", "energy_above_hull_meV_per_atom": 86, "magnetic_order": "none"}, "notes_on_the_results": {"notes": ["The remaining notes are on the crystal's structure and ground state.", "Another structure of this formula, one from OQMD in space group P4_12_12, lies 72 meV per atom below the crystal."]}, "run_times": {"this_property": ["Our DFT code, r²SCAN single point with Bader charges (12 atoms, 300 k-points): 33 s on 4 vCPUs (Intel Xeon)."]}}